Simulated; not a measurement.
{"property": "binding energies and charge levels of a defect pair", "host": "wurtzite GaN", "formula": "GaN", "space_group": "P6_3mc", "defect": "In on a site of Ga next to Sn on a site of Ga", "symbol": "In_Ga–Sn_Ga", "method": "The defects' values and the gaps are calculated by DFT, and not measured. The main ones are the hybrid HSE06's, with r²SCAN's beside them where those were obtained. The program is the DFT code, a plane-wave PAW code, at 420 eV, with one mean-value k-point in each supercell. In every functional the cell is held at r²SCAN's lattice, and the host's sites and the distances between them are r²SCAN's. At each charge r²SCAN relaxed many starts in the small cell (sites, bonds made or broken, spins and random moves), and the best of those in the main cell. HSE06 then relaxed the best few at the charges that might be stable, with further starts where a carrier might settle on one atom. Charged cells have Kumagai and Oba's correction (Phys. Rev. B 89, 195205), by our own code, with the static permittivity. Band edges are the perfect crystal's in the same functional, a hybrid's from a coarse mesh plus r²SCAN's change to a fine one, and they aren't shifted to the measured gap. As a check of the size, r²SCAN's lowest structures were relaxed again in the large cell. There is no spin–orbit coupling, dispersion term or vibrational energy. Each run's spin is collinear and fixed. Open shells with no net spin were tried only on dangling bonds in a covalent crystal, or where some moments had turned over by themselves. Holes on separate anions were mostly tried only with parallel spins, so their net spin is undecided.", "known_error": "Against 60 measured levels of pairs, most of them in Si and none a deep one in an oxide, this method's HSE06 missed by 0.09 eV on average and by at most 0.42, so close levels or spins may be in the wrong order, and 14 of the 60 came out metastable or at or beyond a band's edge. Against 18 measured binding energies HSE06 missed by 0.21 eV on average and by at most 0.74, nearly always binding too strongly. Other functionals' values weren't checked against measurements. Levels in wide-gap oxides and nitrides are probably less sure, since they move with the share of exact exchange. The large cell moved about 95% of r²SCAN's levels and bindings by 0.09 eV or less, though it tends to move a layered host's further. Searching 61 defects again, with three times the random moves, found a lower state in HSE06 for 5 of them, by 0.2 to 0.5 eV, and at 7 of 183 stable charges.", "definitions": "The two parts are nearest neighbours of their kinds of site, and an interstitial lies beside its partner or on an atom beside it. A binding energy is the separate parts' energy less the pair's, so it's positive where they attract. At a fixed charge the parts share it in the cheapest way that their counted states allow, which may leave a hole (h⁺) or an electron (e⁻) to the crystal. At a given Fermi level each has its own stable charge, and electrons come and go at that level. A neutral defect is the lowest of its neutral state and its charged ones with their carriers given to the crystal, at the band's edge or self-trapped. Each charge has the lowest sites, shape and spin that were found for it, so a level may join states on unlike sites. Levels are thermodynamic. Stable charges, structures and unlabelled values are HSE06's. A level at or just beyond an edge is of a localised state, and may lie inside the real gap, above all where HSE06's is too narrow. Another functional's values are for the same charges, from its own valence band, and may lie outside its own gap. They're left out where no such state was obtained in it, or its lowest isn't counted. A state isn't counted if a carrier has over 30% of its weight spread on the far half of the atoms, so shallow, hydrogen-like levels are missing, and such a donor or acceptor shows as charged across the gap. Nor is one in which the host breaks down at an extreme charge, by joining its anions with more holes than the parts bring or by further atoms leaving their sites, though most that have a milder charge's shape do count, as do most pairs with v_O at +2. Such states weren't searched in full. A state's energy is its cell's less the perfect cell's, with its electrons exchanged at the valence band's top and no reservoir for its atoms. Its nearest atoms are in Å from its middle. An atom's moment is the spin in its share of the cell, which can be a neighbour's dangling bond's. A small v is a vacancy.", "notes_with_values_in_HSE06_unless_they_name_another_method": [], "band_gap_eV": {"HSE06": 3.2, "r2SCAN": 2.35}, "binding_energies": {"at_fixed_charge": [{"reaction": "In_Ga(0) + Sn_Ga(+1) → In_Ga–Sn_Ga(+1)", "binding_eV": {"HSE06": -0.03, "r2SCAN": -0.03, "r2SCAN_in_the_large_cell": -0.03}}], "by_fermi_level_in_HSE06": [{"fermi_level": "the valence band's top", "reaction": "In_Ga(0) + Sn_Ga(+1) → In_Ga–Sn_Ga(+1)", "binding_eV": {"HSE06": -0.03}}, {"fermi_level": "mid-gap", "reaction": "In_Ga(0) + Sn_Ga(+1) → In_Ga–Sn_Ga(+1)", "binding_eV": {"HSE06": -0.03}}, {"fermi_level": "the conduction band's bottom", "reaction": "In_Ga(0) + Sn_Ga(+1) → In_Ga–Sn_Ga(+1)", "binding_eV": {"HSE06": -0.03}}], "between_neutral_defects_in_HSE06": {"binding_eV": {"HSE06": -0.03}, "with_their_carriers_in_the_crystal": ["In_Ga–Sn_Ga(+1)", "Sn_Ga(+1)"]}, "further_apart_in_r2SCAN": {"charge": 1, "about": "Some pairings beyond nearest neighbours, on the nearest pair's kinds of site, each relaxed once at its spin, with no search. A negative energy means that it's bound more strongly.", "pairings": [{"sites_apart_Å": 4.5, "energy_above_the_nearest_pair_eV": {"r2SCAN": -0.04}}, {"sites_apart_Å": 4.5, "energy_above_the_nearest_pair_eV": {"r2SCAN": -0.03}}]}}, "stable_charges_in_HSE06": [1], "charge_transition_levels": [], "parts_alone": {"In_Ga": {"stable_charges_in_HSE06": [0], "charge_transition_levels": []}, "Sn_Ga": {"stable_charges_in_HSE06": [1], "charge_transition_levels": []}}, "states": [{"method": "HSE06", "charge": 1, "stable_for_fermi_levels_eV": [0.0, 3.2], "net_spin_μB": 0, "structure": "One In lies on a 4-fold site of Ga, with 4 N at 2.09 to 2.12 Å. One Sn lies on a 4-fold site of Ga, with 4 N at 2.03 to 2.04 Å. Those two atoms are 3.29 Å apart.", "energy_eV": {"HSE06": -4061.523}, "of_which_Kumagai_Oba_correction_eV": 0.307, "nearest_atoms": ["In -0.83 0.48 1.34", "Sn 0.83 -0.48 -1.34", "N 2.49 0.50 -1.97", "N 0.81 -2.41 -1.97", "N 0.93 -0.53 0.69", "N -0.86 0.50 -1.94", "N -0.79 0.45 3.43", "N -2.51 -0.54 0.61", "N -0.79 2.44 0.61"]}], "search": {"charges_tried": [-1, 0, 1, 2, 3], "r2SCAN_relaxations_in_the_small_cell": 230, "r2SCAN_relaxations_in_the_main_cell": 13, "HSE06_relaxations": 2}, "host_crystal": {"lattice": "relaxed in r²SCAN", "primitive_cell_Å": ["3.1830 0.0000 0.0000", "-1.5915 2.7566 0.0000", "0.0000 0.0000 5.1833"], "atoms_Å": ["Ga 0.0000 1.8377 0.0001", "Ga 1.5915 0.9189 2.5917", "N 0.0000 1.8377 1.9530", "N 1.5915 0.9189 4.5447"], "static_permittivity_in_r2SCAN_xx_yy_zz": [9.6, 9.6, 10.6], "supercells": {"small": {"atoms": 72, "nearest_image_Å": 9.9}, "main": {"atoms": 156, "nearest_image_Å": 12.6, "matrix": [[3, -1, 1], [-2, -3, 2], [1, -2, -2]], "k_point": [0.23, 0.27, 0.25]}, "large": {"atoms": 312, "nearest_image_Å": 16.4}}}, "run_times": ["search of many r²SCAN relaxations, four at a time, in the small cell, 8 runs (72 atoms): 627 to 931 s each on 16 vCPUs (AMD EPYC).", "r²SCAN relaxation, in the main cell, 18 runs: 49 to 203 s each on 8 vCPUs (AMD EPYC, Intel Xeon).", "HSE06 band edges, in the primitive cell (4 atoms): 11 s on 32 vCPUs (AMD EPYC).", "r²SCAN band edges, in the primitive cell, 2 runs (4 atoms): 6 to 9 s each on 32 vCPUs (AMD EPYC).", "HSE06 relaxation, in the main cell, 3 runs: 6 to 7 s each on one H100.", "r²SCAN relaxation, in the large cell: 58 s on 32 vCPUs (AMD EPYC).", "r²SCAN relaxation, in the large cell: 5 s on one H100."]}